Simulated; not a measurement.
{"title": "The residual resistivity of Rh (fcc) with Ag on sites of Rh, 5.8 for each 100 of all its sites", "composition, at.%": {"Rh": 94.2, "Ag": 5.8}, "the perfect crystal": "Rh (fcc), Fm-3m (225)", "series": ["The residual resistivity of Rh (fcc) with Ag on sites of Rh", "The residual resistivity of Rh (fcc) with defects, about 6 for each 100 of all the crystal's sites", "The residual resistivity of metals with Ag on sites of the host, about 6 for each 100 of all the crystal's sites"], "method": "The Kubo–Greenwood formula, summed by our own script on the levels and velocities of plane-wave PAW DFT in VASP 6.6.1, in r²SCAN, PBEsol and LDA, all on structures that PBEsol relaxed at 400 eV on 2×2×2 k-points. Each method has one self-consistent run on each cell, on 8 other inequivalent k-points, at 400 eV, with a Gaussian smearing of 0.1 eV and the PBE PAW datasets Rh and Ag. The runs have no spin, and no moments were tried. A periodic cell conducts perfectly by itself, so each one's conductivity, as a mean over directions, was summed with an added scattering rate η of 0.1 to 0.5 eV (a Lorentzian's half width), and fitted to 1/(ρ + aη) + cη. The result is the cells' mean ρ, and the extrapolation is our own. The atoms are at rest, so it leaves out phonons, as well as grain boundaries, surfaces, spin–orbit coupling and localisation beyond the cell.", "structures found by": "Three supercells of different shapes each had 208 Rh sites. In each, 12 random Rh atoms were replaced by Ag. Each cell was shaken and relaxed on the learned potential PET-MAD, and PBEsol then relaxed its atoms and its cell. The disorder is frozen in, and wasn't annealed. We didn't calculate whether the crystal would hold so much, or would hold it in this form, so a real film may instead have other defects, clusters or a second phase.", "our tests": "We compared about 680 of our results with about 3 defects for each 100 sites, in PBEsol, with the dilute limit by another method and program, which they needn't match exactly. In hosts with ample carriers, about 530 defects with no spin gave a median of 0.99 times that limit, with four fifths between 0.78 and 1.22 times, and all between 0.3 and 2.5. Another 70 weak scatterers, whose limit is under 5 µΩ·cm, gave 0.8 to 2.3 times, and 34 that were run with spin 0.2 to 1.9. In semimetals and other hosts with few carriers, 46 gave 0.1 to 3.3 times. That leaves out the cases that we call unresolved and ten whose guests lay in another place, and no larger amount was compared. The functionals share these errors, so their spread is no bound on them.", "lab check": "This method narrowly passed its lab check on crystals. r²SCAN (or PBEsol, for three with moments) was off by a factor of 1.32 on average, where our limit for passing is 1.35, against the measured residual resistivities of 21 crystals with 2 to 26% of vacancies or solutes. It gave 0.6 to 1.3 times the measured value, but 3.5 times for one nitride whose perfect crystal is unstable. It put in the right order all ten pairs that differ only in amount, and whose measured values differ by over 20%. None had interstitials or exchanged atoms, and none was of NiAl, TiN, Ru, Mo, Rh or Ir.", "results": {"r²SCAN": {"the residual resistivity, in µΩ·cm": 13.3, "the same from each cell alone, µΩ·cm": [13.1, 12.5, 14.3], "the same from η of 0.2 to 0.6 eV, µΩ·cm": 13.8, "the same for the perfect crystal, which should give zero, µΩ·cm": 0.3, "states at the Fermi level, per eV and atom": 1.2, "the perfect crystal's states there": 1.1}, "PBEsol": {"the residual resistivity, in µΩ·cm": 12.9, "the same from each cell alone, µΩ·cm": [12.7, 12.2, 13.9], "the same from η of 0.2 to 0.6 eV, µΩ·cm": 13.5, "the same for the perfect crystal, which should give zero, µΩ·cm": 0.3, "states at the Fermi level, per eV and atom": 1.3, "the perfect crystal's states there": 1.2}, "LDA": {"the residual resistivity, in µΩ·cm": 12.8, "the same from each cell alone, µΩ·cm": [12.6, 12.1, 13.8], "the same from η of 0.2 to 0.6 eV, µΩ·cm": 13.4, "the same for the perfect crystal, which should give zero, µΩ·cm": 0.3, "states at the Fermi level, per eV and atom": 1.3, "the perfect crystal's states there": 1.2}}, "the methods' range, as % of their mean": 4, "the resistivity over the number of defects for each 100 of all the sites, µΩ·cm": {"r²SCAN": 2.3, "PBEsol": 2.2, "LDA": 2.2}, "each element's rough share of the states at the Fermi level within the atoms' spheres, in r²SCAN, %": {"Rh": 98, "Ag": 2}, "the relaxed cells, in PBEsol": {"density, g/cm³": 12.6, "the perfect crystal's density, g/cm³": 12.7, "swelling over the perfect crystal with as many sites, % by volume (unsure by 0.5 points or more)": 1.2, "the largest principal strain of any cell against the perfect crystal, at equal volumes, % (unsure by up to 2 points)": 0.1, "rms move of the atoms from their sites, Å": 0.04, "shortest and typical distance from an atom of the first element to the nearest of the second, Å": {"Ag–Ag": [2.67, 3.41], "Ag–Rh": [2.67, 2.7], "Rh–Rh": [2.59, 2.64]}}, "the first cell": {"vectors, Å": [[3.796, -9.467, 9.468], [3.794, -7.589, -11.376], [13.264, 5.677, 0.005]], "atoms, Å": [["Rh", 17.05, -3.8, -9.47], ["Rh", 17.05, -5.71, -7.59], ["Rh", 17.07, -7.59, -5.7], ["Rh", 15.18, -11.38, -3.8], ["Rh", 17.07, -9.45, -3.84], ["Rh", 18.96, -7.58, -3.8], ["Rh", 15.16, -13.3, -1.92], ["Rh", 18.99, -9.46, -1.91], ["Rh", 11.39, -5.71, -9.48], ["Rh", 13.28, -3.84, -9.45], ["Rh", 15.2, -1.91, -9.45], ["Rh", 9.45, -9.48, -7.62], ["Rh", 11.4, -7.61, -7.62], ["Rh", 13.27, -5.71, -7.58], ["Rh", 15.17, -3.81, -7.59], ["Rh", 9.47, -11.37, -5.67], ["Rh", 11.37, -9.45, -5.66], ["Rh", 13.27, -7.6, -5.7], ["Rh", 15.16, -5.69, -5.68], ["Rh", 17.04, -3.81, -5.72], ["Rh", 9.48, -13.29, -3.8], ["Rh", 11.34, -11.38, -3.76], ["Rh", 13.28, -9.45, -3.77], ["Rh", 15.17, -7.59, -3.79], ["Rh", 17.04, -5.73, -3.8], ["Rh", 9.47, -15.17, -1.91], ["Rh", 11.37, -13.31, -1.93], ["Rh", 13.32, -11.38, -1.94], ["Rh", 15.16, -9.48, -1.93], ["Rh", 17.1, -7.6, -1.93], ["Rh", 15.16, -11.36, -0.01], ["Rh", 17.1, -9.48, 0.02], ["Rh", 18.95, -7.59, 0.0], ["Rh", 5.68, -7.6, -9.5], ["Rh", 7.57, -5.72, -9.51], ["Rh", 9.54, -3.86, -9.54], ["Rh", 5.69, -9.48, -7.58], ["Rh", 7.56, -7.57, -7.62], ["Rh", 9.51, -5.69, -7.62], ["Rh", 11.4, -3.84, -7.59], ["Rh", 13.25, -1.91, -7.59], ["Rh", 15.17, -0.01, -7.56], ["Rh", 5.69, -11.41, -5.73], ["Rh", 7.58, -9.51, -5.72], ["Rh", 11.41, -5.68, -5.68], ["Rh", 13.28, -3.81, -5.69], ["Rh", 15.15, -1.94, -5.71], ["Rh", 7.6, -11.41, -3.81], ["Rh", 9.46, -9.5, -3.77], ["Rh", 11.4, -7.58, -3.77], ["Rh", 13.28, -5.69, -3.79], ["Rh", 15.18, -3.79, -3.8], ["Rh", 7.58, -13.27, -1.91], ["Rh", 9.44, -11.38, -1.93], ["Rh", 11.37, -9.45, -1.94], ["Rh", 13.25, -7.57, -1.92], ["Rh", 15.17, -5.66, -1.93], ["Rh", 17.04, -3.81, -1.87], ["Rh", 7.58, -15.16, -0.01], ["Rh", 9.42, -13.3, -0.04], ["Rh", 13.28, -9.44, -0.03], ["Rh", 17.09, -5.66, 0.0], ["Rh", 15.19, -9.47, 1.91], ["Rh", 17.09, -7.57, 1.92], ["Rh", 3.79, -7.59, -7.58], ["Rh", 5.66, -5.73, -7.59], ["Rh", 5.69, -7.58, -5.73], ["Rh", 7.54, -5.7, -5.66], ["Rh", 9.51, -3.85, -5.63], ["Rh", 11.42, -1.91, -5.66], ["Rh", 13.25, -0.01, -5.71], ["Rh", 7.57, -7.56, -3.76], ["Rh", 9.48, -5.66, -3.75], ["Rh", 11.38, -3.8, -3.79], ["Rh", 13.25, -1.94, -3.78], ["Rh", 5.7, -11.4, -1.88], ["Rh", 7.61, -9.47, -1.87], ["Rh", 9.48, -7.57, -1.91], ["Rh", 11.38, -5.7, -1.89], ["Rh", 13.26, -3.8, -1.9], ["Rh", 15.16, -1.97, -1.9], ["Rh", 7.6, -11.37, -0.01], ["Rh", 9.45, -9.44, 0.0], ["Rh", 11.39, -7.6, 0.0], ["Rh", 13.24, -5.67, 0.0], ["Rh", 15.16, -3.8, 0.01], ["Rh", 7.6, -13.26, 1.88], ["Rh", 9.42, -11.34, 1.92], ["Rh", 11.33, -9.43, 1.92], ["Rh", 13.25, -7.59, 1.92], ["Rh", 15.17, -5.65, 1.92], ["Rh", 17.07, -3.79, 1.9], ["Rh", 13.28, -9.43, 3.83], ["Rh", 15.17, -7.58, 3.77], ["Rh", 17.06, -5.69, 3.78], ["Rh", 3.82, -5.69, -5.71], ["Rh", 5.65, -3.79, -5.66], ["Rh", 7.55, -1.86, -5.62], ["Rh", 3.79, -7.59, -3.8], ["Rh", 5.67, -5.7, -3.79], ["Rh", 7.57, -3.82, -3.82], ["Rh", 9.51, -1.9, -3.83], ["Rh", 11.38, 0.0, -3.79], ["Rh", 13.24, 1.92, -3.79], ["Rh", 5.69, -7.56, -1.87], ["Rh", 7.58, -5.66, -1.89], ["Rh", 9.51, -3.82, -1.89], ["Rh", 11.36, -1.9, -1.9], ["Rh", 13.21, -0.01, -1.89], ["Rh", 5.7, -9.49, -0.01], ["Rh", 7.58, -7.58, -0.01], ["Rh", 9.49, -5.68, 0.0], ["Rh", 11.38, -3.8, 0.0], ["Rh", 13.24, -1.93, 0.0], ["Rh", 5.7, -11.36, 1.89], ["Rh", 7.58, -9.46, 1.89], ["Rh", 9.47, -7.58, 1.88], ["Rh", 11.38, -5.69, 1.89], ["Rh", 13.28, -3.8, 1.89], ["Rh", 15.16, -1.93, 1.93], ["Rh", 7.58, -11.36, 3.78], ["Rh", 9.46, -9.46, 3.79], ["Rh", 11.38, -7.58, 3.79], ["Rh", 13.27, -5.68, 3.78], ["Rh", 15.17, -3.79, 3.8], ["Rh", 13.28, -7.58, 5.68], ["Rh", 15.17, -5.67, 5.67], ["Rh", 17.07, -3.79, 5.69], ["Rh", 5.7, -13.23, 3.76], ["Rh", 3.8, -3.76, -3.79], ["Rh", 5.65, -1.89, -3.81], ["Rh", 7.57, 0.02, -3.81], ["Rh", 3.84, -5.69, -1.89], ["Rh", 5.66, -3.81, -1.89], ["Rh", 9.51, 0.02, -1.89], ["Rh", 11.38, 1.9, -1.89], ["Rh", 13.26, 3.78, -1.9], ["Rh", 3.82, -7.61, -0.01], ["Rh", 5.68, -5.68, 0.01], ["Rh", 7.59, -3.82, 0.04], ["Rh", 9.52, -1.91, 0.02], ["Rh", 11.38, -0.01, 0.01], ["Rh", 13.24, 1.91, 0.01], ["Rh", 5.69, -7.59, 1.89], ["Rh", 7.58, -5.72, 1.86], ["Rh", 9.52, -3.79, 1.88], ["Rh", 11.38, -1.9, 1.9], ["Rh", 13.24, -0.01, 1.92], ["Rh", 5.68, -9.47, 3.79], ["Rh", 7.58, -7.56, 3.78], ["Rh", 9.51, -5.74, 3.76], ["Rh", 11.4, -3.79, 3.76], ["Rh", 13.26, -1.9, 3.79], ["Rh", 15.16, -0.01, 3.77], ["Rh", 5.69, -11.36, 5.67], ["Rh", 7.58, -9.46, 5.68], ["Rh", 9.48, -7.56, 5.68], ["Rh", 11.4, -5.71, 5.68], ["Rh", 13.26, -3.79, 5.69], ["Rh", 15.16, -1.9, 5.68], ["Rh", 11.38, -7.6, 7.57], ["Rh", 13.27, -5.72, 7.54], ["Rh", 15.19, -3.79, 7.54], ["Rh", 1.9, -3.72, -1.9], ["Rh", 3.81, -1.88, -1.89], ["Rh", 5.66, 0.03, -1.9], ["Rh", 3.81, -3.76, -0.01], ["Rh", 5.66, -1.89, 0.02], ["Rh", 7.58, 0.02, 0.02], ["Rh", 9.49, 1.9, 0.0], ["Rh", 11.4, 3.76, 0.0], ["Rh", 3.81, -5.69, 1.91], ["Rh", 5.65, -3.79, 1.86], ["Rh", 7.58, -1.87, 1.85], ["Rh", 9.49, 0.01, 1.87], ["Rh", 11.38, 1.89, 1.9], ["Rh", 3.79, -7.58, 3.78], ["Rh", 5.66, -5.71, 3.79], ["Rh", 9.51, -1.84, 3.75], ["Rh", 11.37, 0.01, 3.79], ["Rh", 5.68, -7.59, 5.68], ["Rh", 7.55, -5.74, 5.71], ["Rh", 11.4, -1.87, 5.68], ["Rh", 5.68, -9.48, 7.57], ["Rh", 7.57, -7.58, 7.57], ["Rh", 9.48, -5.72, 7.6], ["Rh", 1.89, -1.9, 0.0], ["Rh", 3.79, 0.0, -0.01], ["Rh", 5.68, 1.88, -0.01], ["Rh", 1.9, -3.76, 1.92], ["Rh", 3.78, -1.89, 1.89], ["Rh", 5.68, 0.0, 1.9], ["Rh", 3.81, -3.8, 3.79], ["Rh", 3.79, -5.69, 5.68], ["Rh", 3.79, -7.58, 7.57], ["Rh", 20.84, -11.38, -1.9], ["Ag", 17.09, -11.39, -1.9], ["Ag", 9.47, -7.56, -5.69], ["Ag", 11.37, -11.37, -0.03], ["Ag", 15.18, -7.56, -0.01], ["Ag", 13.27, -11.37, 1.91], ["Ag", 7.57, -3.8, -7.58], ["Ag", 5.69, -9.49, -3.8], ["Ag", 15.15, 0.0, -3.78], ["Ag", 15.16, -0.01, -0.01], ["Ag", 7.59, -1.9, -1.9], ["Ag", 7.58, -3.79, 3.77], ["Ag", 9.47, -3.8, 5.68]]}, "run_times": ["relaxations with the learned potential PET-MAD, and not DFT, 4 runs (208 atoms): 17 to 39 s each on 4 vCPUs (AMD EPYC, Intel Xeon).", "PBEsol relaxation, in VASP, 4 runs (208 atoms): 1,331 to 2,399 s each on 32 vCPUs (AMD EPYC, Intel Xeon).", "r²SCAN single point with optical matrix elements, in VASP, 6 runs (208 atoms): 2,583 to 5,843 s each on 32 vCPUs (AMD EPYC).", "PBEsol single point with optical matrix elements, in VASP, 6 runs (208 atoms): 1,540 to 4,739 s each on 32 vCPUs (AMD EPYC, Intel Xeon).", "LDA single point with optical matrix elements, in VASP, 6 runs (208 atoms): 1,987 to 5,298 s each on 32 vCPUs (AMD EPYC, Intel Xeon)."]}